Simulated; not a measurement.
{"formula": "CaTiSeO6", "space_group": "P-31c", "property": "relaxed structure and formation energy", "method": {"name": "r²SCAN", "program": "dft", "known_error": "On oxides and halides in our tests, it missed measured formation enthalpies by 0.07 eV per atom and volumes by 1% on average. Its competing phases and elements may have used any of our builds. Put on one zero, their energies agreed within 0.13 meV per atom in nine of ten, but about one magnetic run in fifty ended in another state."}, "notes": ["A learned potential took the relaxation's first steps, and DFT finished it. No distortion of lower symmetry was looked for, except any that an order of spins or orbitals brings, so the crystal may be unstable against one.", "The hull is built from a list of measured and predicted phases of these elements, in the same method. Most of those were relaxed by a learned potential and then loosely by DFT, which in a few left the potential's cell as it was.", "In our tests the cohesive energies of 22 transition metals missed by 0.4 eV per atom on average, and a compound carries its elements' errors in proportion.", "Our list of phases has no other structure of this formula, so none was compared.", "The gap in r²SCAN is typically 20 to 30% too narrow, by our tests."], "values": {"formation_energy_eV_per_atom": -2.205, "energy_above_hull_meV_per_atom": 113, "cohesive_energy_eV_per_atom": 5.13, "band_gap_eV": 2.65, "gap_is_direct": false, "least_direct_gap_eV": 2.71, "density_g_per_cm3": 4.05, "volume_Å3_per_atom": 11.98, "magnetic_order": "none", "dimensions_of_bonding": 3, "is_polar": false, "nearest_neighbours_Å": {"Se–O": 1.8, "Ti–O": 1.96, "Ca–O": 2.38}, "neighbours": {"Ca": "6 O at 2.38 Å [CaO₆ octahedron, angles 86 to 94°]", "Ti": "6 O at 1.96 Å [TiO₆ octahedron, angles 76 to 96°]", "Se": "6 O at 1.80 Å [SeO₆ octahedron, angles 84 to 96°]", "O": "1 Se at 1.80 Å, 1 Ti at 1.96 Å (Se–O–Ti 100°) and 1 Ca at 2.38 Å"}, "shortest_distances_of_other_pairs_Å": {"Ca–Ti": 3.81}, "lowest_mixture_of_other_formulas": [{"formula": "CaSeO4", "space_group": "Cmce", "share_of_atoms": 0.667, "formation_energy_eV_per_atom": -1.815, "structure_is_from": "the Materials Project"}, {"formula": "TiO2", "space_group": "I4_1/amd", "share_of_atoms": 0.333, "formation_energy_eV_per_atom": -3.326, "structure_is_from": "the Materials Project"}], "energy_above_that_mixture_meV_per_atom": 113}, "structure": {"cell": {"a": 5, "c": 9.957}, "sites": [["Ca", "2b", 0, 0, 0], ["Ti", "2c", "1/3", "2/3", 0.25], ["Se", "2d", "2/3", "1/3", 0.25], ["O", "12i", 0.0238, 0.388, 0.6469]], "relaxed_in": "r²SCAN", "before_relaxation": {"source": "a calculated one from the Alexandria database", "space_group": "P-31c", "cell": {"a": 5.062, "c": 10.078}, "sites": [["Ca", "2b", 0, 0, 0], ["Ti", "2c", "1/3", "2/3", 0.25], ["Se", "2d", "2/3", "1/3", 0.25], ["O", "12i", 0.0218, 0.3874, 0.6465]]}}, "notes_on_the_results": {"notes": ["Through its 6 O, Ca shares corners with 6 Ti and 6 Se. Through its 6 O, Ti shares edges with 3 Se, and corners with 6 Ca. Through its 6 O, Se shares edges with 3 Ti, and corners with 6 Ca.", "The formation energy is relative to fcc Ca, ω-Ti (lower in r²SCAN than its usual form), trigonal Se and O₂ molecules.", "The TiO₂ in the mixture lies 14 meV per atom below its usual form, which is in space group P4_2/mnm (COD 9001681).", "No moments survive from a start with parallel spins.", "The band gap is indirect, from M to Γ. The least direct gap lies at Γ."]}, "run_times": {"relaxation_and_ground_state": ["The learned potential PET-MAD, first guess at the structure, which DFT may not use (18 atoms): 18 s on 4 vCPUs (AMD EPYC).", "r²SCAN single point, 2 runs (18 atoms): 12 s (48 k-points, spin-polarised) and 16 s (256 k-points) on 4 vCPUs (AMD EPYC).", "r²SCAN relaxation (18 atoms, 48 k-points, 5 steps): 13 s on 4 vCPUs (AMD EPYC).", "r²SCAN single point with band energies (18 atoms, 48 k-points, bands at 54 k-points): 12 s on 16 vCPUs (AMD EPYC).", "r²SCAN single point with band energies, 2 runs (18 atoms, 48 k-points): 9 s (bands at 11 k-points) and 10 s (bands at 24 k-points) on 4 vCPUs (AMD EPYC).", "Together these used 8.4 vCPU-minutes."]}}